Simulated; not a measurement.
{"reaction": "AlMeCl2 + NH3 → AlMeCl(NH2) + HCl", "what": "Exchange of Cl in dichloro(methyl)aluminium with NH3, in the gas", "ligands": {"Me": "methyl", "NH2": "amido"}, "about": "Each species is calculated as one uncharged molecule in vacuum, in its lowest form found, whatever its form in a real solid, liquid or vapour. Molecules are chosen to fill series, and some have never been made.", "series": ["Exchange of Cl in AlMeCl2 with a co-reactant, in the gas"], "method": {"program": "The DFT code, in Gaussian basis sets, with all electrons and scalar relativity (X2C).", "structures": "Shapes, conformers and spins were searched with the learned potential OrbMol-v2. The lowest few of each spin were then relaxed in PBE0-D3(BJ), which also gave the harmonic vibrations. That used x2c-TZVPPall on C and H, and the energies' basis on other atoms.", "energies": "Single points on those structures, each with a search for lower electronic states, in x2c-TZVPPall (quadruple zeta from K on) with added diffuse functions, and with no counterpoise correction. Open shells are unrestricted, and so is a singlet where that lowers it. Each species has the spin that is lowest in ωB97M-V, which is the main method. ωB97M(2) is a double hybrid.", "CCSD(T)": "On restricted Hartree–Fock orbitals, in x2c-TZVPPall, plus MP2's change on going to x2c-QZVPPall with added diffuse functions. Hf to Hg instead have cc-pwCVTZ-PP and cc-pwCVQZ-PP, with core potentials. The valence is correlated, with any shells just under it, and the rest is frozen. It isn't extrapolated to a complete basis.", "thermal_terms": "An ideal gas at 1 bar, of rigid rotors with PBE0-D3(BJ)'s unscaled harmonic vibrations. The entropy of modes under about 100 cm⁻¹ is damped by Grimme's formula. Only one conformer counts, so entropies and free energies of floppy molecules are rough. All the methods share these terms, and the spin–orbit shift.", "charges_and_bond_orders": "Intrinsic charges and spin populations come from the DFT code's own form of intrinsic atomic orbitals, and bond orders are Wiberg–Mayer indices in similar orbitals.", "spin_orbit_coupling": "Only degenerate radicals' first-order lowering is counted, from their PBE0 orbitals, or for a free atom from the DFT code's built-in PBE atom."}, "check_against_measurements": "This reaction counts as unchecked, as the check had too few cases like it. On 30 measured exchange enthalpies (nearly all the mean, per ligand, of replacing all of a centre's halides, methyls or hydrides with HF or water), ωB97M-V is off by a mean of 5 kJ/mol (11%), and passes the marks that were set beforehand.", "check_of_the_search": "Of 139 random reactions that were searched again, with 2.5 times the effort and other random starts, 0 of 263 species and 2 of 32 saddles came out over 4 kJ/mol lower. The largest fall in a barrier was 41 kJ/mol (13%). The reaction enthalpies moved by a mean of 0.1 kJ/mol (0.04%). That leaves out 1 whose repeat hadn't ended.", "products_less_reactants": {"enthalpy_at_298_K_kJ_per_mol": {"ωB97M-V": 60.5, "PBE0-D3(BJ)": 63.5, "r²SCAN-D4": 62.5, "ωB97M(2)": 60.0, "CCSD(T)": 59.6}, "agreement": "The 5 values agree on its sign. They span 4 kJ/mol, or 6% of ωB97M-V's.", "its_parts_kJ_per_mol": {"ωB97M-V electronic energy": 69.3, "spin–orbit shift": 0.0, "PBE0-D3(BJ) zero-point energy": -8.7, "heating to 298 K": -0.2}, "PBE0-D3(BJ)_entropy_at_298_K_J_per_mol_K": -9, "ωB97M-V_Gibbs_energy_at_1_bar_kJ_per_mol": {"298 K": 63, "500 K": 64, "700 K": 65}, "D3(BJ)_dispersion's_part_of_PBE0's_value_kJ_per_mol": 0.2}, "barrier": {"path": "One step, in the reactant's spin, in which one molecule of the co-reactant binds to the centre, and passes a hydrogen to the leaving ligand's donor atom. No other mechanism was searched, and one may be faster. Any complex of the two reactants isn't calculated here. Where a Lewis acid meets a base such as NH3 or H2O, the barrier from their complex can be higher by 100 kJ/mol or more.", "no_result": "In 48 tries the learned potential OrbMol-v2 found no saddle point that joins these reactants and products. That doesn't show that there is none."}, "species": [{"species": "AlMeCl2", "name": "dichloro(methyl)aluminium", "formula": "CH3AlCl2", "spin": "singlet", "starts_relaxed": {"by the learned potential": 24, "by DFT, until clearly higher": 3}, "in_PBE0-D3(BJ)": {"bonds_to_the_centre": [{"ligand": "Me", "count": 1, "distances_Å": {"Al–C": 1.927}, "bond_order": 0.84, "relaxed_force_constant_N_per_m": 249, "ligand's_intrinsic_charge_e": -0.35}, {"ligand": "Cl", "count": 2, "distances_Å": {"Al–Cl": 2.09}, "bond_order": 0.95, "relaxed_force_constant_N_per_m": 259, "ligand's_intrinsic_charge_e": -0.37}], "angles_degrees": {"C–Al–Cl": [121, 122], "Cl–Al–Cl": [116]}, "centre's_charge_e": {"intrinsic": 1.09, "Bader": 2.35}, "dipole_moment_D": 2.06, "highest_filled_level_eV": -8.89, "orbital_gap_eV": 7.95, "zero_point_energy_kJ_per_mol": 101.7, "entropy_at_298_K_J_per_mol_K": 343, "strongest_harmonic_infrared_bands_[cm⁻¹,km/mol]": [[421, 20], [569, 106], [664, 36], [701, 89], [720, 125]], "atoms_Å": "Al 0.000 0.000 0.000; C -1.059 0.596 1.495; H -0.999 -0.094 2.337; H -2.108 0.681 1.201; H -0.736 1.586 1.824; Cl 0.456 1.287 -1.582; Cl 0.739 -1.949 -0.143"}}, {"species": "NH3", "name": "ammonia", "formula": "H3N", "smiles": "N", "spin": "singlet"}, {"species": "AlMeCl(NH2)", "name": "amidochloro(methyl)aluminium", "formula": "CH5AlClN", "spin": "singlet", "starts_relaxed": {"by the learned potential": 24, "by DFT, until clearly higher": 1}, "in_PBE0-D3(BJ)": {"bonds_to_the_centre": [{"ligand": "Me", "count": 1, "distances_Å": {"Al–C": 1.935}, "bond_order": 0.83, "relaxed_force_constant_N_per_m": 244, "ligand's_intrinsic_charge_e": -0.37}, {"ligand": "Cl", "count": 1, "distances_Å": {"Al–Cl": 2.106}, "bond_order": 0.92, "relaxed_force_constant_N_per_m": 244, "ligand's_intrinsic_charge_e": -0.4}, {"ligand": "NH2", "count": 1, "distances_Å": {"Al–N": 1.759}, "bond_order": 0.95, "relaxed_force_constant_N_per_m": 405, "ligand's_intrinsic_charge_e": -0.4}], "angles_degrees": {"C–Al–Cl": [121], "C–Al–N": [124], "Cl–Al–N": [115]}, "centre's_charge_e": {"intrinsic": 1.16, "Bader": 2.37}, "dipole_moment_D": 2.31, "highest_filled_level_eV": -7.66, "orbital_gap_eV": 7.0, "zero_point_energy_kJ_per_mol": 165.7, "entropy_at_298_K_J_per_mol_K": 339, "strongest_harmonic_infrared_bands_[cm⁻¹,km/mol]": [[414, 128], [463, 33], [746, 184], [855, 144], [1562, 56]], "atoms_Å": "Al 0.000 0.000 0.000; C -1.126 -1.510 -0.445; H -2.175 -1.208 -0.501; H -0.853 -1.955 -1.404; H -1.060 -2.286 0.321; Cl -0.175 0.959 1.867; N 1.211 0.671 -1.085; H 1.800 1.458 -0.868; H 1.416 0.326 -2.008"}}, {"species": "HCl", "name": "hydrogen chloride", "formula": "HCl", "smiles": "Cl", "spin": "singlet"}], "run_times": ["search over shapes, conformers and spins, with the learned potential OrbMol-v2, 4 runs (2 to 9 atoms): 9 to 34 s each on 4 vCPUs (AMD EPYC, Intel Xeon).", "PBE0-D3(BJ) relaxations and vibrations, in the DFT code, 4 runs (2 to 9 atoms): 4 to 74 s each on 4 vCPUs (AMD EPYC).", "single points in four functionals, with PBE0's charges and bond orders, in the DFT code, 4 runs (2 to 9 atoms): 8 to 40 s each on 4 vCPUs (AMD EPYC).", "CCSD(T) in a triple-zeta basis, and MP2 in a quadruple-zeta one, in the DFT code, 2 runs (7 to 9 atoms): 10 to 20 s each on 8 vCPUs (AMD EPYC).", "CCSD(T) in a triple-zeta basis, and MP2 in a quadruple-zeta one, in the DFT code, 2 runs (2 to 4 atoms): 3 s each on 4 vCPUs (AMD EPYC).", "search for the saddle point, with the learned potential OrbMol-v2 (11 atoms): 167 s on 4 vCPUs (Intel Xeon)."]}